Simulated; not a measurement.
{"formula": "Cs4VS4", "space_group": "P4_2/nmc", "property": "band gap", "method": {"name": "HSE06, without phonons or spin–orbit coupling", "program": "dft", "known_error": "In our tests on 44 magnetic insulators of 3d metals, HSE06 missed the measured gap, mostly an edge of absorption, by 0.7 eV on average, and was usually too wide."}, "notes": ["The least direct gap is taken within one spin.", "HSE06 can open a false gap in a magnetic chalcogenide, pnictide or intermetallic compound of V, Cr, Fe, Co or Ni that is really a metal, or make a real gap far too wide: in one of our tests three times the measured one.", "The remaining notes are on the crystal's structure and ground state.", "r²SCAN+rVV10 can choose the wrong magnetic order, or give one to a crystal that really has none."], "caution": "The crystal's structure or ground state is in some doubt; see the notes after the results.", "structure": {"origin_choice": 2, "cell": {"a": 9.471, "c": 7.192}, "sites": [["Cs", "8g", 0.25, 0.0321, 0.606], ["V", "2a", 0.75, 0.25, 0.75], ["S", "8g", 0.25, 0.5524, 0.0823]], "relaxed_in": "r²SCAN+rVV10", "starting_structure": "a calculated one from the Alexandria database"}, "values": {"band_gap_eV": 1.89, "gap_type": "indirect", "valence_top_at": "Γ", "conduction_bottom_at": "A", "least_direct_gap_eV": 2.06, "least_direct_gap_at": "M"}, "ground_state": {"method": "r²SCAN+rVV10", "program": "dft", "energy_above_hull_meV_per_atom": 0, "band_gap_eV": 0.31, "magnetic_order": "ferromagnetic", "kind_of_order_is_decided_in_this_method": false}, "notes_on_the_results": {"notes": ["Both edges belong to the majority spin.", "The remaining notes are on the crystal's structure and ground state.", "The magnetic order is undecided, since the lowest states are too close to rank with confidence. The spins lie 7.2 Å or more apart and hardly couple, so they would be paramagnetic at all but the lowest temperatures.", "The gap depends on the order: in r²SCAN+rVV10 and on the same k-points, another state, with opposed spins and no net moment, has a gap that is 0.16 eV wider."]}, "run_times": {"this_property": ["HSE06 single point with band energies (18 atoms, 3×3×3 k-mesh, bands at 6 k-points, spin-polarised): 2.8 min on 16 vCPUs (Intel Xeon)."]}}